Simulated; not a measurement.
{"formula": "MgNi5Al6", "space_group": "Cmmm", "property": "orbital make-up of the electronic states", "method": {"name": "r²SCAN, with Löwdin's projections of the states", "program": "our DFT code", "known_error": "In our tests on 61 crystals, our DFT code and VASP agreed within 0.05 eV on a centre and 1 point on a share nine times in ten, but another choice of orbitals often changes a share by 10 to 60% of itself, and typically moves a centre by 0.1 eV, or by 0.3 for an early metal's d and 0.7 for a metal's p."}, "notes": ["Our DFT code projects the states on free atoms' orbitals, made orthogonal by Löwdin's method, and our own script averages over energy, so counts and shares are approximate.", "A shell's centre is the mean energy of the middle 80% of its filled states, over all its element's atoms, and its marks are the means around their 10% and 90% points. Its count includes its share of the bonds, so a formally empty shell has one too.", "Energies are from the Fermi level, and states are counted down to −12 eV, or −17 for Al 3p. A shell may have gaps between its marks, so its centre is a mean and needn't be a level. Weight in a distant band can pull a mark far out, and the centre too.", "Densities of states are of both spins, and are converged to about 5%, except beside narrow peaks and in dips. Those at the Fermi level are averaged over about 0.1 eV, so beside a steep edge they take in its tail.", "The rest of the states lies in shells that aren't named, such as most elements' outer s, or in no orbital, as between the atoms. Most metals' empty p shells aren't projected on, so their neighbours' counts and shares take in part of that weight."], "structure": {"cell": {"a": 4.105, "b": 12.344, "c": 5.933}, "sites": [["Mg", "2a", 0, 0, 0], ["Ni", "2d", 0, 0, 0.5], ["Ni", "4i", 0, 0.3373, 0], ["Ni", "4j", 0, 0.3347, 0.5], ["Al", "4l", 0, 0.5, 0.2725], ["Al", "8n", 0, 0.1744, 0.26]], "relaxed_in": "r²SCAN", "starting_structure": "a calculated one from the Alexandria database"}, "values": {"filled_shells": {"Ni 3d": {"electrons_per_atom": 9.0, "centre_eV": -2.39, "lower_mark_eV": -4.0, "upper_mark_eV": -1.1}, "Al 3p": {"electrons_per_atom": 2.5, "centre_eV": -4.39, "lower_mark_eV": -8.3, "upper_mark_eV": -1.1}}, "states_at_the_fermi_level_per_eV_per_atom": 0.29, "mean_states_per_eV_per_atom_in_ranges_from_the_fermi_level": {"−1.5 to 0 eV": 0.5, "−0.3 to 0 eV": 0.34, "0 to 0.3 eV": 0.26, "0 to 1.5 eV": 0.21}, "shares_at_the_fermi_level_percent": {"Ni 3d": 48, "Al 3p": 36, "the rest": 16}, "states_at_the_fermi_level_per_eV_per_atom_of_its_element": {"Ni 3d": 0.34, "Al 3p": 0.21}}, "ground_state": {"method": "r²SCAN", "program": "our DFT code", "energy_above_hull_meV_per_atom": 103, "magnetic_order": "none"}, "notes_on_the_results": {"notes": ["Within 1.5 eV of the Fermi level the density of states, per eV and atom and averaged over about 0.1 eV, is highest (0.74) at −0.80 eV. Within 1.5 eV of the Fermi level it is lowest (0.16) at +1.10 eV."]}, "run_times": {"this_property": ["Our DFT code, r²SCAN single point with density of states (12 atoms, 486 k-points, 3,179-point k-mesh for the density of states): 21 s on 16 vCPUs (AMD EPYC)."]}}